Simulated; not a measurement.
{"material": "amorphous Ge₂₉Sb₁₄Se₅₇", "family": "infrared chalcogenide glasses", "design": {"base": "Se", "second": "Ge", "second_percent": 29, "third": "Sb", "third_percent": 14, "fourth": null, "fourth_percent": 0}, "nominal_atomic_percent": {"Ge": 29.0, "Sb": 14.0, "Se": 57.0}, "method": "A learned potential (a NEP) cooled 6 melts of about 100 atoms (starting temperature 1200 K) at 0.7 K/ps, under 0.3 GPa, and another, PET-MAD, annealed them. r²SCAN+rVV10 then relaxed each glass's atoms and volume at 0 K. The melts were cooled under a load, which was chosen to bring six trial glasses near their measured densities. So fast a quench leaves more disorder than a real glass has, and the composition may really crystallise or unmix. VASP then calculated the cells in r²SCAN+rVV10 at one k-point, without spin. A cell counts as relaxed if no force is over 0.15 eV/Å. A learned potential proposes how the ions follow a strain or a field, and directions in which it slides are pinned. That can leave one cell's modulus a fifth too high. The moduli are Voigt's averages, an upper bound. Neighbours are counted within 0.4 Å of the sum of their covalent radii but not across four-membered rings, and their means are over the atoms. The mean bond length averages each kind of bond's median. The formation energy is from the elements' crystals and molecules, whose runs had their own cutoff and k-meshes, with no correction. The electrons' responses are plain r²SCAN's. The spectrum is of independent electrons on a finer mesh, with the empty bands raised by HSE06's shift. Tauc's line is fitted where α is 100,000 to 400,000 per cm. The index is at 1550 nm, from that spectrum alone. The index leaves out the defects' absorption, below the Tauc gap or under 0.25 eV in r²SCAN. A nearly gapless cell's index can be a fifth from the others'.", "check_against_measurements": {"summary": "Against measurements on chalcogenide films and glasses, this method's mean error, and its root-mean-square error in a change, were: density 3% low and 4% (32 cases, and 1 with no value); Young's modulus 14% low and 20% (32 cases); index 7% high and 11% (18 cases); dielectric constant κ 4% high and 24% (8 cases, and 2 with no value); Tauc gap 22% low and 29% (27 cases). Over amorphous materials of all sorts, they were 1% high and 2% for 50 bond lengths, and 1% high and 13% for 53 coordination numbers. Between like materials the Tauc gap did no better than predicting no change. There were too few cases to judge dielectric constant κ. No formation energy or thermal conductivity was compared.", "properties": {"density": {"bar": "met", "least_change_taken_as_resolved": "10%"}, "Young's modulus": {"bar": "missed, with an error in a change of 20%, against a bar of 13% and 44% for predicting no change", "least_change_taken_as_resolved": "22%"}, "refractive index": {"bar": "missed, with an error in a change of 11%, against a bar of 3.5% and 22% for predicting no change", "least_change_taken_as_resolved": "13%"}, "mean bond length": {"bar": "missed, with an error in a change of 2.7% among films, against a bar of 2% and 22% for predicting no change", "least_change_taken_as_resolved": "4%"}, "mean coordination number": {"bar": "missed, with an error in a change of 13% (15% among films), against a bar of 10% and 69% for predicting no change", "least_change_taken_as_resolved": "17%"}}, "failed": {"Tauc gap, between like materials": "an error in a change of 29%, against a bar of 9% and 24% for predicting no change"}}, "remarks": ["Tauc's line is fitted to the cells' mean r²SCAN spectrum of independent electrons, raised by that much, where α is 100,000 to 400,000 cm⁻¹."], "density_g_per_cm3": {"mean": 4.81, "standard_error": 0.027, "cells": 6}, "youngs_modulus_gpa": {"mean": 23.632, "standard_error": 0.944, "cells": 6}, "refractive_index": {"mean": 3.169, "standard_error": 0.042, "cells": 4}, "static_dielectric_constant": {"mean": 17.97, "standard_error": 1.698, "cells": 4}, "tauc_gap_ev": {"mean": 1.188, "standard_error": 0.035, "cells": 4}, "mean_coordination": {"mean": 2.76, "standard_error": 0.021, "cells": 6}, "mean_bond_length_angstrom": {"mean": 2.499, "standard_error": 0.005, "cells": 6}, "formation_energy_ev_per_atom": {"mean": -0.165, "standard_error": 0.002, "cells": 6}, "reuss_lower_bound_on_youngs_modulus_gpa": 21.503, "neighbours": {"Ge": {"Ge": {"number": 0.391, "median_distance_angstrom": 2.533}, "Sb": {"number": 0.115, "median_distance_angstrom": 2.745}, "Se": {"number": 3.115, "median_distance_angstrom": 2.415}}, "Sb": {"Ge": {"number": 0.238, "median_distance_angstrom": 2.745}, "Sb": {"number": 0.357, "median_distance_angstrom": 2.937}, "Se": {"number": 2.583, "median_distance_angstrom": 2.65}}, "Se": {"Ge": {"number": 1.585, "median_distance_angstrom": 2.415}, "Sb": {"number": 0.635, "median_distance_angstrom": 2.65}}}, "spectrum": {"note": "Near and below the gap it includes the defect states that so fast a quench leaves.", "photon_energy_ev": [0.2, 0.7, 1.2, 1.7, 2.2, 2.7, 3.2, 3.7, 4.2], "epsilon_2": [0.0, 0.18, 1.212, 2.728, 5.39, 8.012, 9.859, 10.864, 11.105]}, "notes_on_the_results": {"remarks": ["HSE06's highest filled and lowest empty levels at Γ, which may be a defect's, lie 1.25, 0.64, 1.39, 0.90 eV apart in the cells. It puts the six levels on each side of the gap 0.40 eV further apart, on average, than r²SCAN does.", "The cells' own indices are 3.092, 3.121, 3.177, 3.282, and those cells' mean density is 4.822 g/cm³."]}, "run_times": ["melt and quench on a learned NEP in LAMMPS, and an anneal on PET-MAD-S 1.6, 6 runs (100 atoms): 910 to 1,099 s each on 4 vCPUs (AMD EPYC).", "r²SCAN+rVV10 relaxation in VASP, 6 runs (100 atoms): 702 to 1,440 s each on 16 vCPUs (AMD EPYC).", "r²SCAN response to a field in VASP, 4 runs (100 atoms): 1,385 to 6,054 s each on 16 vCPUs (AMD EPYC, Intel Xeon).", "r²SCAN+rVV10 force constants in VASP, 4 runs (100 atoms): 364 to 931 s each on 16 vCPUs (AMD EPYC, Intel Xeon).", "r²SCAN+rVV10 elastic constants in VASP, 6 runs (100 atoms): 681 to 1,275 s each on 16 vCPUs (AMD EPYC, Intel Xeon).", "HSE06 levels in VASP, 4 runs (100 atoms): 152 to 231 s each on 16 vCPUs (AMD EPYC, Intel Xeon).", "r²SCAN optical spectrum in VASP, 4 runs (100 atoms): 486 to 941 s each on 16 vCPUs (AMD EPYC, Intel Xeon)."]}